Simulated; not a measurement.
{"formula": "Y2CuSi2", "space_group": "C2/m", "property": "magnetic ground state among collinear orders", "method": {"name": "r²SCAN", "program": "dft", "known_error": "On metals with no moment on V to Ni or in an f shell in our tests, it told rightly whether a magnet has a net moment or is an antiferromagnet in 4 of 7, gave moments to 7 of 18 that have no magnetic order, and made weak magnets' moments several times too large. Its competing phases and elements may have used any of our builds. Put on one zero, their energies agreed within 0.13 meV per atom in nine of ten, but about one magnetic run in fifty ended in another state."}, "notes": ["The moments are spins alone, and a site's is that within a sphere whose radius is about 0.4 of its atom's shortest bond.", "A label such as Y1 counts that element's sites, in the structure's order.", "r²SCAN can give a metal moments that are too large, or that the real one lacks, and can choose the wrong order."], "caution": "Some of these results are doubtful; see the notes after them.", "values": {"magnetic_order": "ferromagnetic", "kind_of_order_is_decided_in_this_method": false, "net_moment_μB_per_formula_unit": 0.76, "magnetisation_T": 0.091, "site_moments_μB": {"Y1": 0.07, "Y2": 0.2}, "spin_polarisation_at_fermi_level_percent": -40, "list_of_orders": [{"order": "parallel spins", "energy_meV_per_magnetic_atom": 0}, {"order": "spins opposed in all of the Y2–Y2 pairs at 7.54 Å", "energy_meV_per_magnetic_atom": 2.1}, {"order": "spins opposed in all of the Y2–Y2 pairs at 7.54 Å (0.2 μB on only half of the Y)", "energy_meV_per_magnetic_atom": 8.6}, {"order": "no moments", "energy_meV_per_magnetic_atom": 54}]}, "structure": {"cell": {"a": 10.374, "b": 4.198, "c": 10.133, "beta": 118.64}, "sites": [["Y", "4i", 0.0092, 0, 0.3276], ["Y", "4i", 0.1898, 0, 0.1016], ["Cu", "4i", 0.2727, 0, 0.6428], ["Si", "4i", 0.3613, 0, 0.4359], ["Si", "4i", 0.4909, 0, 0.1174]], "relaxed_in": "r²SCAN", "starting_structure": "a calculated one from the Alexandria database"}, "ground_state": {"method": "r²SCAN", "program": "dft", "energy_above_hull_meV_per_atom": 44}, "notes_on_the_results": {"notes": ["By their coarse meshes of k-points, the list's energies can be several meV off.", "The polarisation is averaged over about 0.1 eV, and is negative since it favours the minority spin.", "The magnetic order is undecided, since the lowest states are too close to rank with confidence. One of them has opposed spins and no net moment, and the values are for another.", "This is the lowest state found from 14 collinear starts. The list's distances and energies, per magnetic atom, are from rougher runs with fewer k-points, on the structure relaxed from parallel spins. With the full k-points, and relaxed only where that promised a gain, the best other state lies 1.5 meV per magnetic atom higher. Most of the moment lies outside the spheres of the atoms that count as magnetic, so these energies aren't couplings between those atoms' spins. The atoms that count as magnetic here are half of the Y."]}}